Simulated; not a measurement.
{"formula": "TlPuO3", "space_group": "Fd-3m", "property": "magnetic ground state among collinear orders", "method": {"name": "r²SCAN+U (U = 1 eV on Pu)", "program": "dft", "known_error": "Our tests don't give its error for the magnetic order of a compound of Np or Pu, and it can choose the wrong order, or give one to a crystal that really has none."}, "notes": ["The moments are spins alone, and a site's is that within a sphere whose radius is about 0.4 of its atom's shortest bond.", "The values with spin–orbit coupling rest on a further run, with no atom moved and the spins started along c. All the others leave it out. A small change in an actinide's spin doesn't show that the coupling matters little.", "The moments on plutonium are the spins alone, without the orbital moment, which opposes the spin and is usually as large or larger. The real moments on plutonium, and their order, may be quite different, or they may vanish."], "caution": "Some of these results are doubtful; see the notes after them.", "structure": {"origin_choice": 2, "cell": {"a": 11.279}, "sites": [["Tl", "16c", 0, 0, 0], ["Pu", "16d", 0.5, 0.5, 0.5], ["O", "48f", 0.4309, 0.125, 0.125]], "relaxed_in": "r²SCAN+U (U = 1 eV on Pu)", "starting_structure": "a calculated one from the Alexandria database"}, "values": {"magnetic_order": "ferromagnetic", "kind_of_order_is_decided_in_this_method": true, "net_moment_μB_per_formula_unit": 3.0, "magnetisation_T": 0.39, "site_moments_μB": {"Pu": 2.8, "O": -0.07}, "with_spin_orbit": {"sizes_of_spin_moments_μB": {"Pu": 2.62}, "net_spin_moment_μB_per_formula_unit": 2.84}, "without_it_on_the_same_k_points": {"sizes_of_spin_moments_μB": {"Pu": 2.8}, "net_spin_moment_μB_per_formula_unit": 3.0}, "list_of_orders": [{"order": "parallel spins", "energy_meV_per_magnetic_atom": 0}, {"order": "spins opposed in 1/4 of the Pu–Pu pairs at 3.99 Å and half at 6.91 Å", "energy_meV_per_magnetic_atom": 6.1}, {"order": "spins opposed in 1/3 of the Pu–Pu pairs at 3.99 Å and 2/3 at 6.91 Å", "energy_meV_per_magnetic_atom": 8.1}, {"order": "spins opposed in 2/3 of the Pu–Pu pairs at 3.99 Å and 2/3 at 6.91 Å", "energy_meV_per_magnetic_atom": 15.3}]}, "ground_state": {"method": "r²SCAN+U", "program": "dft", "energy_above_hull_meV_per_atom": 162}, "notes_on_the_results": {"notes": ["By their coarse meshes of k-points, the list's energies can be several meV off.", "This is the lowest state found from six collinear starts. The list's distances and energies, per Pu, are from rougher runs with fewer k-points, on the structure relaxed from parallel spins. With the two compared states relaxed and with the full k-points, the best other state lies 3.6 meV per Pu higher. The list leaves out further states, from +16.4 up.", "The electrons with a U may settle in several states, and this is the lowest that a search found in this cell. A run that starts from free atoms' orbitals, with high parallel spins, ends instead in another insulating state. That lies 20 meV per atom above the lowest state that a search of the orbitals finds, with both on a starting guess that a learned potential had relaxed and DFT hadn't."]}}